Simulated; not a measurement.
{"formula": "LaYScZn", "space_group": "P4mm", "property": "magnetic ground state among collinear orders", "method": {"name": "r²SCAN", "program": "dft", "known_error": "On metals with no moment on V to Ni or in an f shell in our tests, it told rightly whether a magnet has a net moment or is an antiferromagnet in 4 of 7, gave moments to 7 of 18 that have no magnetic order, and made weak magnets' moments several times too large. Its competing phases and elements may have used any of our builds. Put on one zero, their energies agreed within 0.13 meV per atom in nine of ten, but about one magnetic run in fifty ended in another state."}, "notes": ["The moments are spins alone, and a site's is that within a sphere whose radius is about 0.4 of its atom's shortest bond."], "caution": "Some of these results are doubtful; see the notes after them.", "structure": {"cell": {"a": 3.545, "c": 8.474}, "sites": [["La", "1a", 0, 0, 0], ["Y", "1b", 0.5, 0.5, 0.3173], ["Sc", "1b", 0.5, 0.5, 0.7096], ["Zn", "1a", 0, 0, 0.5358]], "relaxed_in": "r²SCAN", "starting_structure": "a calculated one from the Alexandria database"}, "values": {"magnetic_order": "antiferromagnetic", "kind_of_order_is_decided_in_this_method": true, "net_moment_μB_per_formula_unit": 0.0, "site_moments_μB": {"Y": [0.32, -0.32], "Sc": [0.38, -0.38], "Zn": [0.03, -0.03]}, "list_of_orders": [{"order": "the ground state's order (spins opposed in none of the Sc–Y pairs at 3.32 Å, none of the Y–Y pairs at 3.54 Å and all of the Sc–Y pairs at 5.15 Å)", "energy_meV_per_magnetic_atom": -24}, {"order": "spins opposed in none of the Sc–Y pairs at 3.32 Å, half of the Y–Y pairs at 3.54 Å and none of the Sc–Y pairs at 5.15 Å (0.1 μB on Y and 0.2 μB on Sc)", "energy_meV_per_magnetic_atom": -4.3}, {"order": "Sc opposed to Y (spins opposed in all of the Sc–Y pairs at 3.32 Å, none of the Y–Y pairs at 3.54 Å and all of the Sc–Y pairs at 5.15 Å) (0.3 μB on Sc)", "energy_meV_per_magnetic_atom": 0}]}, "ground_state": {"method": "r²SCAN", "program": "dft", "energy_above_hull_meV_per_atom": 53}, "notes_on_the_results": {"notes": ["By their coarse meshes of k-points, the list's energies can be several meV off.", "Spins are parallel out to 5.01 Å, and opposed in all of the Sc–Y pairs at 5.15 Å and in none at 6.02 Å. The spins form (001) layers 3.3 to 5.1 Å apart, two up and two down. DFT often gives a metal weak moments that the real one lacks, so this one's may not be real.", "This is the lowest state found from 19 collinear starts. The list's distances and energies, per Y or Sc atom, are from rougher runs with fewer k-points, on one structure close to the final one. With the two compared states relaxed and with the full k-points, this state lies 20 meV per Y or Sc atom below the state that parallel spins led to. Some spins of a parallel start turned over by themselves, so there is no relaxed parallel state to compare with."]}}